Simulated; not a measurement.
{"material": "amorphous SiO₂/largely crystalline HfO₂ with an oxide layer of 75% Mo and 25% Ba", "family": "dipole layers between amorphous silica and largely crystalline hafnia", "design": {"dopant": "Mo", "codopant": "Ba", "share": 25}, "added_cations_1e14_per_cm2": {"Ba": 1.81, "Mo": 5.44}, "method": "Learned potentials made this structure. NEP89 quenched the two films, and PET-MAD relaxed them, and then, with every mass set to 25 u, melted the middle of the stack at 5000 K, held it at 3200 K for 4.5 ps, cooled it to 1400 K in 9 ps and then to 100 K, and relaxed it. r²SCAN at 500 eV (PAW, Γ point, dipole correction) then relaxed it for up to 12 steps, towards 0.12 eV/Å. Atoms tagged 0 stayed where the potentials put them, and those tagged 2 moved as one body. The undoped stacks' and crystalline oxides' values were calculated beforehand in the DFT code, with the same PAW files. A threshold shift is the vacuum step of a blank, which is the same stack with a layer of HfO₂, less this stack's.", "check_against_measurements": "This method missed its check: for six elements, differences between mean shifts were 0.32 V off, where 0.25 was allowed and predicting no change gives 0.44. That supports a large change's direction, and not its size. The other quantities are unchecked. No measured shift was compared for Ba. No measured shift was compared for Mo.", "limits": "There is no silicon channel, gate metal or fixed charge, and the layer was put at the interface by hand. The potentials have no explicit long-range electrostatics. PET-MAD's energies favour large dipoles more than r²SCAN's do, so it probably exaggerates differences between layers. The slab's free faces can set its gap. The melt's height is fixed by an assumed volume for each oxide, which the added thickness mostly repeats.", "note": "This is one small glass. Its step scatters from glass to glass by 0.6 to 1.2 V, depending on the layer, so only the mean of many is a prediction. A state's shares are as the DFT code divides it among the atoms, and another division would give other shares.", "zero_of_the_shifts": "The blank only adds HfO₂ to HfO₂, which should shift nothing, yet its vacuum step lies 0.26 ± 0.05 V from that of the stack with no layer, for an unknown cause. So the zero of these shifts is unsure by about that much, and those from the blank were mostly more negative than the measured ones.", "threshold_shift_of_all_cells_V": {"mean": -0.727, "standard_error": 0.089, "cells": 125, "mean_from_the_stack_with_no_layer": -0.458}, "r2SCAN": {"vacuum_step_hafnia_less_silica_eV": -0.387, "slab_gap_eV": 1.854, "highest_filled_state_shares": {"Si": 0.0, "O": 0.96, "Hf": 0.04, "Ba": 0.0, "Mo": 0.0}, "lowest_empty_state_shares": {"Si": 0.01, "O": 0.39, "Hf": 0.01, "Ba": 0.01, "Mo": 0.58}, "threshold_shift_V": -1.705, "largest_force_left_eV_per_angstrom": 0.115, "dopants": {"Ba": {"effective_coordination_number": 6.21, "oxygen_bond_angstrom": 2.775, "share_of_its_oxygens_on_Si": 0.08, "share_of_its_oxygens_on_Hf": 0.46}, "Mo": {"effective_coordination_number": 4.11, "oxygen_bond_angstrom": 1.788, "share_of_its_oxygens_on_Si": 0.08, "share_of_its_oxygens_on_Hf": 0.52}}, "Si_O_Si_bridges": 47, "oxygens_on_one_Si": 2, "O_O_bonds": 0}, "structure_from_the_learned_potentials": {"cell_angstrom": [10.5, 10.5, 31.0], "elements": "Si O Si Si Si O O O O Si O O Si O O O O O Si O O Si O O Si Si O Si O Si O O O O Si O O Si O Si O O O Si Si O Si Si Si O Si O O O Si O O O O O O O O Si O O O O O Si O O O Hf Hf Hf Hf Hf Hf O Hf O Hf O O O O O Hf Hf O O O O Hf O O O Hf O O O O O Hf O O O O Hf Hf Hf Hf O O O O O O O O Hf O Hf O O O Hf O O O O Hf O O O O Hf O Hf O O Hf O O Ba O O Mo O O O Mo O O O O O Ba Mo O O O O O O O O Mo O Mo Mo", "tags": "1111011000111011111000110010011000100100011110010011110001100100001101111212212111112121222112222111121212112122121122111121122111221122222212221111111111111111111111111111", "positions_angstrom": [[9.061, 8.848, 11.884], [8.216, 10.21, 11.72], [6.458, 7.73, 12.084], [2.273, 7.259, 9.656], [8.864, 7.868, 6.565], [10.138, 2.248, 12.277], [1.602, 5.991, 10.407], [5.533, 2.681, 6.902], [7.373, 4.471, 6.262], [2.384, 2.802, 9.118], [2.768, 9.577, 12.914], [9.346, 3.984, 10.505], [4.947, 5.034, 11.968], [10.433, 10.126, 8.793], [4.177, 10.025, 10.649], [8.77, 1.39, 9.931], [9.254, 8.103, 10.441], [3.532, 1.907, 9.9], [7.983, 7.465, 9.627], [9.747, 3.645, 5.614], [7.304, 3.575, 8.707], [9.928, 2.061, 5.994], [5.9, 6.253, 12.464], [0.088, 9.144, 12.455], [4.35, 5.27, 9.022], [6.373, 3.944, 7.413], [2.183, 8.448, 10.749], [0.784, 9.171, 7.781], [3.167, 4.187, 8.903], [1.848, 5.692, 11.997], [0.838, 4.472, 12.269], [6.188, 0.344, 5.884], [8.029, 0.079, 7.729], [1.421, 7.861, 8.467], [0.131, 3.394, 11.26], [2.064, 2.247, 7.655], [4.922, 0.519, 8.236], [5.879, 2.152, 12.974], [10.311, 8.581, 6.644], [8.949, 4.845, 6.395], [3.718, 6.763, 9.102], [1.508, 7.047, 12.837], [7.978, 7.922, 12.713], [8.524, 4.517, 9.251], [4.695, 0.786, 9.784], [1.906, 10.106, 7.098], [2.13, 1.106, 6.521], [7.645, 1.046, 11.033], [5.07, 1.144, 6.736], [5.334, 5.141, 7.754], [4.283, 9.95, 12.26], [5.376, 8.815, 12.643], [6.207, 1.052, 10.303], [7.882, 5.881, 9.787], [7.746, 10.481, 6.123], [3.649, 1.097, 5.938], [9.071, 6.394, 5.89], [5.166, 4.925, 10.371], [5.262, 3.605, 12.653], [9.815, 1.931, 7.623], [0.899, 1.515, 5.523], [4.803, 0.929, 12.723], [9.45, 4.824, 7.952], [9.256, 0.728, 8.562], [8.181, 7.773, 8.05], [7.981, 8.925, 5.684], [3.388, 5.333, 12.277], [7.341, 2.07, 12.249], [8.751, 1.072, 5.406], [1.619, 8.56, 12.248], [6.654, 7.971, 10.453], [1.128, 2.869, 10.104], [1.76, 6.935, 21.965], [7.049, 9.155, 25.165], [1.691, 5.514, 18.874], [8.799, 6.57, 24.066], [5.296, 1.319, 24.063], [3.708, 4.228, 21.645], [5.296, 6.568, 24.067], [4.242, 2.594, 17.817], [7.054, 2.277, 21.114], [3.585, 1.948, 15.29], [10.455, 0.454, 21.33], [3.471, 2.417, 20.498], [1.795, 10.45, 25.534], [8.622, 1.216, 22.028], [0.052, 5.162, 23.586], [2.784, 5.878, 17.161], [0.048, 9.157, 25.166], [1.796, 6.569, 24.07], [0.044, 10.411, 23.581], [6.941, 9.297, 18.106], [1.843, 3.805, 22.055], [3.545, 10.406, 23.579], [0.048, 3.905, 25.167], [7.048, 2.432, 23.775], [1.795, 2.755, 25.591], [6.246, 2.014, 14.531], [6.313, 7.406, 18.655], [5.023, 9.11, 21.671], [8.31, 3.891, 21.33], [8.798, 8.006, 25.593], [4.416, 7.722, 19.23], [5.296, 10.447, 25.536], [7.039, 5.549, 21.255], [0.048, 7.688, 23.775], [1.823, 0.924, 22.009], [7.157, 0.195, 20.207], [8.795, 10.448, 25.54], [3.713, 7.508, 21.097], [8.798, 1.32, 24.065], [3.548, 9.155, 25.164], [10.432, 7.44, 21.086], [1.797, 8.009, 25.594], [1.404, 7.49, 19.21], [10.465, 2.29, 20.553], [7.049, 10.405, 23.58], [3.546, 7.681, 23.778], [6.944, 7.676, 20.618], [5.735, 3.837, 21.366], [2.555, 9.15, 20.905], [7.149, 9.352, 21.651], [0.047, 2.439, 23.772], [3.709, 0.29, 21.425], [0.403, 10.024, 19.661], [7.048, 7.682, 23.776], [8.794, 5.197, 25.537], [2.108, 9.425, 18.913], [6.844, 5.549, 19.242], [8.888, 6.415, 21.955], [5.297, 2.755, 25.59], [3.543, 5.154, 23.584], [10.442, 3.934, 21.591], [5.436, 1.258, 21.991], [7.045, 5.156, 23.582], [3.546, 2.432, 23.776], [5.295, 5.196, 25.54], [3.546, 3.904, 25.167], [8.799, 2.756, 25.593], [1.794, 1.321, 24.062], [8.842, 0.796, 17.707], [5.298, 8.006, 25.59], [7.047, 3.903, 25.165], [1.797, 5.198, 25.546], [9.353, 0.766, 14.627], [8.101, 4.118, 17.41], [3.657, 0.263, 19.365], [2.878, 8.839, 16.992], [9.764, 2.378, 14.153], [8.034, 6.961, 17.039], [8.7, 3.578, 14.853], [3.474, 7.242, 14.773], [3.657, 7.276, 16.45], [9.253, 9.085, 21.617], [0.175, 5.395, 20.26], [7.047, 2.333, 19.092], [5.417, 4.084, 16.054], [5.131, 6.26, 21.975], [1.376, 0.028, 15.381], [5.105, 2.399, 15.954], [0.807, 2.575, 14.904], [5.397, 7.146, 16.77], [1.887, 0.862, 17.822], [6.133, 1.124, 16.927], [9.31, 7.694, 19.303], [10.498, 8.599, 16.764], [1.754, 3.462, 18.629], [10.47, 5.707, 17.511], [2.884, 2.073, 18.758], [3.254, 5.477, 20.189], [9.663, 7.321, 17.618], [7.268, 0.568, 18.283]]}, "structure_after_r2SCAN": {"cell_angstrom": [10.5, 10.5, 31.0], "elements": "Si O Si Si Si O O O O Si O O Si O O O O O Si O O Si O O Si Si O Si O Si O O O O Si O O Si O Si O O O Si Si O Si Si Si O Si O O O Si O O O O O O O O Si O O O O O Si O O O Hf Hf Hf Hf Hf Hf O Hf O Hf O O O O O Hf Hf O O O O Hf O O O Hf O O O O O Hf O O O O Hf Hf Hf Hf O O O O O O O O Hf O Hf O O O Hf O O O O Hf O O O O Hf O Hf O O Hf O O Ba O O Mo O O O Mo O O O O O Ba Mo O O O O O O O O Mo O Mo Mo", "tags": "1111011000111011111000110010011000100100011110010011110001100100001101111212212111112121222112222111121212112122121122111121122111221122222212221111111111111111111111111111", "positions_angstrom": [[9.082, 8.819, 11.876], [8.225, 10.179, 11.726], [6.477, 7.704, 12.083], [2.28, 7.274, 9.667], [8.864, 7.868, 6.565], [10.192, 2.247, 12.362], [1.613, 6.016, 10.435], [5.533, 2.681, 6.902], [7.373, 4.471, 6.262], [2.384, 2.802, 9.118], [2.812, 9.571, 12.959], [9.355, 3.935, 10.512], [4.969, 4.991, 11.975], [10.433, 10.126, 8.793], [4.2, 10.075, 10.712], [8.766, 1.366, 9.943], [9.257, 8.094, 10.421], [3.541, 1.912, 9.89], [7.986, 7.449, 9.624], [9.747, 3.645, 5.614], [7.304, 3.575, 8.707], [9.928, 2.061, 5.994], [5.906, 6.23, 12.456], [0.109, 9.086, 12.422], [4.35, 5.27, 9.022], [6.373, 3.944, 7.413], [2.226, 8.453, 10.775], [0.784, 9.171, 7.781], [3.167, 4.187, 8.903], [1.879, 5.693, 12.017], [0.829, 4.501, 12.28], [6.188, 0.344, 5.884], [8.029, 0.079, 7.729], [1.421, 7.861, 8.467], [0.142, 3.378, 11.303], [2.064, 2.247, 7.655], [4.922, 0.519, 8.236], [5.93, 2.146, 13.101], [10.311, 8.581, 6.644], [8.949, 4.845, 6.395], [3.718, 6.763, 9.102], [1.623, 7.05, 12.886], [8.001, 7.881, 12.699], [8.539, 4.497, 9.261], [4.71, 0.799, 9.793], [1.906, 10.106, 7.098], [2.13, 1.106, 6.521], [7.648, 1.028, 11.064], [5.07, 1.144, 6.736], [5.334, 5.141, 7.754], [4.323, 9.958, 12.322], [5.411, 8.801, 12.644], [6.217, 1.062, 10.316], [7.909, 5.864, 9.802], [7.746, 10.481, 6.123], [3.649, 1.097, 5.938], [9.071, 6.394, 5.89], [5.164, 4.899, 10.371], [5.312, 3.585, 12.695], [9.815, 1.931, 7.623], [0.899, 1.515, 5.523], [4.855, 0.906, 12.881], [9.45, 4.824, 7.952], [9.256, 0.728, 8.562], [8.181, 7.773, 8.05], [7.981, 8.925, 5.684], [3.404, 5.266, 12.281], [7.348, 2.014, 12.305], [8.751, 1.072, 5.406], [1.663, 8.565, 12.285], [6.654, 7.947, 10.448], [1.145, 2.863, 10.135], [2.296, 7.116, 22.549], [7.594, 9.308, 25.753], [2.254, 5.689, 19.44], [9.344, 6.724, 24.654], [5.842, 1.472, 24.652], [4.249, 4.387, 22.211], [5.842, 6.721, 24.655], [4.856, 2.683, 18.31], [7.592, 2.444, 21.642], [4.003, 2.043, 15.936], [10.99, 0.638, 21.931], [4.059, 2.587, 21.042], [2.341, 10.603, 26.123], [9.108, 1.334, 22.599], [0.597, 5.315, 24.175], [3.359, 6.108, 17.729], [0.593, 9.31, 25.754], [2.342, 6.722, 24.659], [0.59, 10.564, 24.17], [7.545, 9.484, 18.637], [2.391, 3.959, 22.626], [4.091, 10.559, 24.168], [0.593, 4.058, 25.756], [7.594, 2.585, 24.364], [2.34, 2.908, 26.179], [6.363, 2.09, 14.649], [6.895, 7.584, 19.242], [5.572, 9.286, 22.247], [8.843, 4.043, 21.881], [9.344, 8.159, 26.181], [5.015, 7.873, 19.816], [5.842, 10.6, 26.124], [7.591, 5.72, 21.83], [0.594, 7.841, 24.364], [2.372, 1.08, 22.589], [7.702, 0.376, 20.703], [9.341, 10.601, 26.128], [4.281, 7.678, 21.678], [9.344, 1.473, 24.653], [4.093, 9.308, 25.752], [10.976, 7.604, 21.658], [2.343, 8.162, 26.182], [1.92, 7.672, 19.766], [10.98, 2.473, 21.186], [7.595, 10.558, 24.168], [4.092, 7.834, 24.366], [7.502, 7.869, 21.2], [6.286, 3.999, 21.914], [3.116, 9.308, 21.455], [7.7, 9.583, 22.217], [0.592, 2.592, 24.361], [4.254, 0.456, 22.002], [0.932, 10.219, 20.261], [7.594, 7.835, 24.365], [9.34, 5.35, 26.125], [2.617, 9.625, 19.494], [7.422, 5.723, 19.797], [9.456, 6.546, 22.53], [5.843, 2.908, 26.178], [4.089, 5.307, 24.172], [10.983, 4.143, 22.192], [6.011, 1.402, 22.559], [7.59, 5.309, 24.17], [4.092, 2.585, 24.364], [5.841, 5.35, 26.128], [4.091, 4.057, 25.755], [9.344, 2.909, 26.181], [2.34, 1.474, 24.65], [9.417, 0.98, 18.226], [5.843, 8.159, 26.179], [7.593, 4.056, 25.753], [2.343, 5.351, 26.135], [9.971, 0.588, 14.815], [8.591, 4.32, 17.845], [4.201, 0.428, 19.935], [3.459, 9.058, 17.599], [10.208, 2.222, 14.298], [8.636, 7.113, 17.571], [9.196, 3.302, 15.216], [3.952, 7.548, 15.342], [4.217, 7.51, 17.022], [9.785, 9.243, 22.194], [0.752, 5.564, 20.828], [7.584, 2.493, 19.578], [6.042, 4.095, 16.486], [5.689, 6.423, 22.559], [1.964, 0.135, 15.903], [5.634, 2.434, 16.338], [1.339, 2.495, 14.793], [5.965, 7.38, 17.323], [2.452, 1.04, 18.368], [6.768, 1.279, 17.276], [9.832, 7.839, 19.876], [11.083, 8.774, 17.352], [2.394, 3.655, 19.171], [11.032, 5.86, 18.074], [3.493, 2.234, 19.285], [3.789, 5.669, 20.782], [10.245, 7.486, 18.199], [7.838, 0.757, 18.781]]}, "run_times": ["melt and quench of 2 cells with the learned potential PET-MAD, 64 runs (172 atoms): 2,215 to 5,011 s each on 4 vCPUs (AMD EPYC, Intel Xeon).", "r²SCAN relaxation, 128 runs (172 atoms): 112 to 2,247 s each on 16 vCPUs (AMD EPYC, Intel Xeon).", "HSE06 single point, 4 runs (172 atoms): 556 to 752 s each on 16 vCPUs (AMD EPYC, Intel Xeon)."]}